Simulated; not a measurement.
{"step": "Si–Si + H₂ → Si–H + H–Si", "site": "a vacancy of O", "place": "5.9 Å into the amorphous SiO₂ from interface 2, amorphous InGaZnO₄ over amorphous SiO₂", "stack": "amorphous SiO₂ on amorphous InGaZnO₄", "series": ["the reactions of one O vacancy (at O96, a vacancy of O) in a stack of amorphous SiO₂ on amorphous InGaZnO₄, by the reagent", "the step Si–Si + H₂ → Si–H + H–Si, at the O vacancy of amorphous SiO₂ in a stack of amorphous SiO₂ on amorphous InGaZnO₄, by its depth at interface 2, amorphous InGaZnO₄ over amorphous SiO₂"], "model": "The clean cell has 245 atoms and is 11.0 × 11.0 Å in the plane. It repeats 14 Å of amorphous InGaZnO₄ and 12 Å of amorphous SiO₂, with no vacuum. The periodic stack has 14 Å of amorphous InGaZnO₄ and 12 Å of amorphous SiO₂, with two abrupt interfaces and no hydrogen. Both glasses were melted and quenched together, with walls to keep their cations from mixing, on the learned potential NEP89, and then annealed on the learned potential PET-MAD, while a restraint kept the layers from polarising along the normal. This one was chosen from 8 that r²SCAN relaxed, by their energies, gaps, built-in fields and odd coordinations. r²SCAN aged it by keeping whichever of 644 local disturbances lowered it, and relaxed its atoms and its period at a fixed area. The disorder of so small a cell leaves a built-in field of about 0.6 V/nm in the amorphous SiO₂, in r²SCAN. It is one model of many possible local structures.", "method": "Plane-wave PAW DFT in our DFT code, with waves that fade out about a cutoff of 510 eV and end at 561, the one k-point (¼, ¼, ¼) and 0.01 eV of Gaussian smearing. A model of springs sketched routes for this step, with its possible partners and the sides from which they meet. A learned potential followed those, and proposed 2 routes. The meta-GGA r²SCAN took a single point at each one's top, and relaxed the ends of the lowest 1, with all atoms free in a fixed lattice. It ran a climbing-image nudged elastic band of five inner images on 1 of them. The screened hybrid HSE06 then relaxed that route's ends and band again. The values in the double range-separated hybrid HISS are single points on HSE06's structures. The values in r²SCAN+rVV10 and the GGA RPBE are single points on r²SCAN's structures. The periodic images of each stage's fitted dipole are removed by this study's own model of layered dielectrics. Every functional's start, top and end were solved with a search for lower electronic states. This is one step at one site of one model, and another mechanism can be lower. The energies have no vibrations, tunnelling or temperature.", "known_errors": "Against 10 measured activation energies of H₂'s reaction with dangling bonds and of the H's loss, with zero-point terms, HSE06 was 0.35 eV off on average (16% of their size). That missed our marks, but beat predicting no change between like cases. The others' mean misses were: HISS 0.36 eV (17%), r²SCAN 0.39 eV (18%). At the Si and Ge of a channel, its barriers counted from H₂ in the gas were on average 0.33 eV too low (21%), and its energies to free an H atom 0.48 eV too high (18%). Some of the measured barriers count from H₂ dissolved in the oxide, which could move that first error by 0.1 eV (6%) either way. Those are all in Si, SiGe, SiC or SiO₂, and no other material's, passivant's or step's energy was checked. In 162 cases drawn at random, a wider search from another seed found a top over 0.1 eV lower in r²SCAN for 11, by up to 1.05 eV (65% of its barrier). In 124 cases, VASP's r²SCAN barrier on the same structures differed by 0.01 eV on average (0.9%). A site alone was relaxed once from the clean stack's structure, with no search for lower forms. ", "notes": ["In HSE06 and r²SCAN an atom over 5 Å away moves by over 0.4 Å between the ends, so the energies may include a change in the stack itself."], "conventions": "The reaction energy is the end's less the start's. Each is this route's own local minimum, with the reactants or the products side by side, and their lowest form can lie well under it. Atoms keep their numbers in the clean stack, but for added ones and the site's own H, which follow those, and z runs across the layers. Each near atom is given in one periodic image, so a bond may cross the cell's edge. An IAO charge is an atom's charge in our DFT code's intrinsic atomic orbitals.", "bonds_in_HSE06": {"broken": ["Si146–Si173", "H246–H247"], "formed": ["Si146–H247", "Si173–H246"]}, "barrier_eV": {"HSE06": 2.55, "HISS": 2.67, "r²SCAN": 2.49, "r²SCAN+rVV10": 2.48, "RPBE": 2.62}, "reverse_barrier_eV": {"HSE06": 2.05, "HISS": 2.27, "r²SCAN": 2.03, "r²SCAN+rVV10": 2.04, "RPBE": 1.8}, "reaction_energy_eV": {"HSE06": 0.5, "HISS": 0.4, "r²SCAN": 0.46, "r²SCAN+rVV10": 0.44, "RPBE": 0.82}, "eV over the neutral site alone and H₂ in the gas": {"start": {"HSE06": 0.05, "HISS": 0.02, "r²SCAN": -0.02, "r²SCAN+rVV10": -0.12, "RPBE": 0.21}, "top": {"HSE06": 2.6, "HISS": 2.69, "r²SCAN": 2.47, "r²SCAN+rVV10": 2.37, "RPBE": 2.84}, "end": {"HSE06": 0.54, "HISS": 0.42, "r²SCAN": 0.44, "r²SCAN+rVV10": 0.33, "RPBE": 1.03}}, "agreement_of_the_functionals": {"spread_of_the_barrier": "0.19 eV, or 7% of HSE06's barrier", "all_give_the_reaction_energy_one_sign": true}, "paths": {"HSE06": {"distance_along_it_angstrom": [0.0, 1.03, 2.11, 3.55, 4.92, 6.13, 7.32], "uncorrected_energy_eV": [0.0, 0.01, 0.01, 0.37, 2.55, 0.83, 0.5], "lengths_angstrom": {"Si146–Si173": [2.35, 2.35, 2.35, 2.37, 2.62, 3.09, 3.23], "Si146–H247": [3.84, 4.03, 3.56, 2.66, 1.87, 1.45, 1.45], "Si173–H246": [3.33, 3.29, 3.11, 2.46, 1.67, 1.47, 1.44], "H246–H247": [0.74, 0.74, 0.74, 0.74, 1.13, 1.83, 2.0]}}, "r²SCAN": {"distance_along_it_angstrom": [0.0, 0.63, 2.17, 3.26, 4.18, 4.99, 5.85], "uncorrected_energy_eV": [0.0, 0.03, 0.61, 2.49, 1.03, 0.58, 0.46], "lengths_angstrom": {"Si146–Si173": [2.35, 2.35, 2.39, 2.62, 3.01, 3.16, 3.25], "Si146–H247": [3.82, 3.4, 2.52, 1.88, 1.46, 1.45, 1.45], "Si173–H246": [3.29, 3.06, 2.35, 1.68, 1.49, 1.46, 1.44], "H246–H247": [0.74, 0.74, 0.74, 1.14, 1.79, 1.9, 2.02]}}}, "hydrogen's_vibrations_in_r²SCAN": {"moving_atoms_with_all_others_held": ["H246", "H247"], "harmonic_modes_per_cm": {"start": [156, 225, 264, 283, 303, 4412], "top": ["1217i", 758, 1046, 1111, 1567, 2115], "end": [739, 820, 973, 1054, 2361, 2413], "H₂ in the gas": [4437]}, "zero_point_energy_to_add_eV": {"barrier": {"H": 0.059, "D": 0.042}, "top_over_H₂_in_the_gas": {"H": 0.13, "D": 0.09}, "reverse_barrier": {"H": -0.109, "D": -0.077}, "reaction_energy": {"H": 0.168, "D": 0.119}}}, "rates": {"about": "Estimates as (kT/h) exp(−barrier/kT), with any zero-point term above, and with no entropy or tunnelling. They are for atoms that already lie as at that end, so the supply of a reactant isn't in them. A barrier under 0.15 eV has none, nor has a path with no top between its ends, or an end that is held or that lies over a dip. The isotope ratio is from the harmonic partition functions of the modes above. An error of 0.1 eV is a factor of 18 at 125 °C, and of 6 at 400 °C.", "forward at 125 °C": {"log10_per_second": {"HSE06": -20.1, "HISS": -21.6, "r²SCAN": -19.3, "r²SCAN+rVV10": -19.2, "RPBE": -21.0}, "spread_in_decades": 2.4, "rate_over_that_with_D_for_every_moving_H": 1.6}, "forward at 400 °C": {"log10_per_second": {"HSE06": -6.4, "HISS": -7.3, "r²SCAN": -5.9, "r²SCAN+rVV10": -5.9, "RPBE": -6.9}, "spread_in_decades": 1.4, "rate_over_that_with_D_for_every_moving_H": 1.8}, "reverse at 125 °C": {"log10_per_second": {"HSE06": -11.7, "HISS": -14.4, "r²SCAN": -11.4, "r²SCAN+rVV10": -11.5, "RPBE": -8.5}, "spread_in_decades": 5.9, "rate_over_that_with_D_for_every_moving_H": 2.8}, "reverse at 400 °C": {"log10_per_second": {"HSE06": -1.4, "HISS": -3.0, "r²SCAN": -1.2, "r²SCAN+rVV10": -1.3, "RPBE": 0.5}, "spread_in_decades": 3.5, "rate_over_that_with_D_for_every_moving_H": 2.0}}, "electrons_in_HSE06": {"gap of amorphous InGaZnO₄, eV": 2.62, "start": {"iao_charges": {"H246": 0.01, "H247": -0.01, "Si173": 1.35, "Si146": 1.44}, "localised orbitals over the valence edge of amorphous InGaZnO₄": [{"eV": 0.03, "spin": "both", "filling": 1.0, "largest_shares": {"Si173": 0.24, "Si146": 0.21, "O77": 0.11, "O197": 0.09}}]}, "top": {"iao_charges": {"H246": -0.19, "H247": 0.05, "Si173": 1.47, "Si146": 1.46}, "localised orbitals over the valence edge of amorphous InGaZnO₄": [{"eV": 1.73, "spin": "both", "filling": 1.0, "largest_shares": {"H246": 0.33, "Si146": 0.15, "H247": 0.15, "O77": 0.06}}]}, "end": {"iao_charges": {"H246": -0.16, "H247": -0.22, "Si173": 1.52, "Si146": 1.63}, "localised orbitals over the valence edge of amorphous InGaZnO₄": [{"eV": -0.15, "spin": "both", "filling": 1.0, "largest_shares": {"H246": 0.16, "H247": 0.14, "O93": 0.07, "O126": 0.06}}]}}, "ends_in_HSE06": {"start": [{"atom": "H246", "bonds_angstrom": {"H247": 0.744}}, {"atom": "H247", "bonds_angstrom": {"H246": 0.744}}, {"atom": "Si173", "bonds_angstrom": {"O77": 1.62, "O84": 1.628, "O126": 1.631, "Si146": 2.35}, "bond_angles_degrees": [100.0, 103.1, 107.9, 109.9, 110.6, 124.5]}, {"atom": "Si146", "bonds_angstrom": {"O193": 1.607, "O197": 1.629, "O236": 1.646, "Si173": 2.35}, "bond_angles_degrees": [101.5, 107.6, 108.3, 109.1, 112.3, 117.6]}], "end": [{"atom": "H246", "bonds_angstrom": {"Si173": 1.443}}, {"atom": "H247", "bonds_angstrom": {"Si146": 1.454}}, {"atom": "Si173", "bonds_angstrom": {"H246": 1.443, "O126": 1.618, "O84": 1.621, "O77": 1.625}, "bond_angles_degrees": [102.1, 104.8, 109.3, 109.8, 112.8, 117.3]}, {"atom": "Si146", "bonds_angstrom": {"H247": 1.454, "O193": 1.614, "O197": 1.615, "O236": 1.632}, "bond_angles_degrees": [101.5, 106.9, 108.0, 112.0, 113.9, 114.2]}]}, "near_atoms_in_HSE06_angstrom": {"start": {"H247": [0.85, -1.53, 1.28], "H246": [1.55, -1.64, 1.04], "Si173": [0.87, 1.4, -0.14], "Si146": [-1.07, 0.66, -1.23], "O93": [-1.56, 0.25, 1.84], "O193": [-1.18, -0.91, -1.57], "O84": [2.16, 0.55, -0.65], "O126": [1.01, 1.59, 1.48], "O77": [0.94, 2.93, -0.69], "O236": [-2.44, 1.09, -0.43], "Si166": [-2.87, 0.84, 1.1], "O197": [-0.99, 1.48, -2.63], "Si168": [-0.68, -2.37, -2.04], "O240": [-0.43, -3.2, -0.7], "Si154": [-1.2, 0.3, 3.42], "O99": [-0.06, -0.8, 3.71], "O76": [0.63, -2.3, -2.94], "Si142": [3.77, 0.64, -0.51], "Si160": [2.04, 1.95, 2.67], "O217": [2.13, 0.59, 3.57], "O110": [4.21, -0.13, 0.84], "Si161": [-0.06, 2.44, -3.55], "O112": [1.45, 1.87, -3.6], "Si159": [0.57, 4.28, -1.47], "O71": [-0.88, 1.78, 4.01], "Si150": [-0.09, -4.48, 0.2], "Si152": [1.47, -0.75, 4.25], "O139": [4.17, 2.21, -0.39], "O113": [1.48, -4.53, 0.59], "O118": [2.23, -2.18, 3.92]}, "top, those over 0.1 Å from the start": {"H247": [0.0, 0.0, 0.0], "H246": [0.79, -0.27, 0.76], "Si173": [0.94, 1.23, 0.03], "Si146": [-1.19, 0.53, -1.33], "O193": [-1.41, -1.03, -1.66], "O84": [2.24, 0.72, -0.79], "O126": [1.23, 1.86, 1.5], "O77": [0.43, 2.64, -0.65], "O197": [-1.03, 1.33, -2.73], "Si168": [-0.74, -2.43, -2.1], "Si160": [2.21, 1.98, 2.75], "Si159": [0.38, 4.09, -1.36], "O139": [4.28, 2.23, -0.31]}, "end, those over 0.1 Å from the start": {"H247": [-0.03, 0.14, -1.02], "H246": [0.31, 0.39, 0.94], "Si173": [1.04, 1.45, 0.28], "Si146": [-1.35, 0.32, -1.58], "O193": [-1.76, -1.2, -1.94], "O84": [2.21, 0.81, -0.63], "O126": [1.69, 2.32, 1.48], "O77": [0.16, 2.57, -0.52], "O236": [-2.46, 0.91, -0.53], "O197": [-1.19, 1.27, -2.88], "Si168": [-0.86, -2.53, -2.19], "O240": [-0.46, -3.23, -0.81], "O99": [0.03, -0.7, 3.64], "O76": [0.47, -2.21, -3.01], "Si142": [3.81, 0.72, -0.44], "Si160": [2.46, 2.1, 2.85], "O217": [2.27, 0.6, 3.44], "Si161": [-0.18, 2.35, -3.57], "O112": [1.35, 1.84, -3.58], "Si159": [0.27, 4.0, -1.27], "O71": [-0.8, 1.88, 3.89], "Si152": [1.56, -0.68, 4.18], "O139": [4.34, 2.23, -0.18], "O113": [1.42, -4.62, 0.54]}}, "run_times": ["r²SCAN relaxation in our DFT code (245 atoms): 102 s on 16 vCPUs (AMD EPYC).", "r²SCAN single point with a search for lower states in our DFT code, 5 runs (244 to 246 atoms): 126 to 153 s each on 16 vCPUs (AMD EPYC).", "sketches of the reaction's routes from a model of springs: 5 s on 2 vCPUs (AMD EPYC).", "searches for saddles and their ends with a learned potential, and not DFT (246 atoms): 20 s on one shared H100.", "r²SCAN single point in our DFT code, 2 runs (246 atoms): 63 to 119 s each on 16 vCPUs (Intel Xeon).", "r²SCAN relaxation of a reaction's end in our DFT code, 3 runs (244 to 246 atoms): 123 to 158 s each on 16 vCPUs (AMD EPYC, Intel Xeon).", "r²SCAN elastic band in our DFT code (246 atoms): 2,069 s on 16 vCPUs (Intel Xeon).", "HSE06 relaxation in our DFT code (245 atoms): 22 s on one H200.", "HSE06 single point with a search for lower states in our DFT code, 5 runs (244 to 246 atoms): 34 to 39 s each on one H200.", "HSE06 relaxation of a reaction's end in our DFT code, 3 runs (244 to 246 atoms): 19 to 23 s each on one H200.", "HSE06 elastic band in our DFT code (246 atoms): 136 s on one H200.", "HISS single point with a search for lower states in our DFT code, 5 runs (244 to 246 atoms): 50 to 61 s each on one H200.", "RPBE single point with a search for lower states in our DFT code, 5 runs (244 to 246 atoms): 87 to 263 s each on 16 vCPUs (AMD EPYC, Intel Xeon).", "r²SCAN+rVV10 single point with a search for lower states in our DFT code, 5 runs (244 to 246 atoms): 108 to 262 s each on 16 vCPUs (AMD EPYC, Intel Xeon).", "r²SCAN displacements of hydrogen in our DFT code, 3 runs (246 atoms): 347 to 546 s each on 16 vCPUs (AMD EPYC, Intel Xeon)."]}